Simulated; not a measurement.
{"formula": "Cd2SnGeP4", "space_group": "I-4", "property": "band gap", "method": {"name": "HSE06, without phonons or spin–orbit coupling, but for the values that name the coupling", "program": "dft", "known_error": "In our tests on 150 semiconductors to which it gave 1 to 4 eV, HSE06 missed the measured gap by 0.3 eV on average, and was up to about 1 eV too narrow in ionic ones."}, "notes": ["The change that spin–orbit coupling makes to the gap is from HSE06 made self-consistent with it."], "structure": {"cell": {"a": 5.844, "c": 11.229}, "sites": [["Cd", "2a", 0, 0, 0], ["Cd", "2c", 0, 0.5, 0.25], ["Sn", "2b", 0, 0, 0.5], ["Ge", "2d", 0, 0.5, 0.75], ["P", "8g", 0.2293, 0.2649, 0.6309]], "relaxed_in": "r²SCAN", "starting_structure": "a calculated one from the Open Quantum Materials Database"}, "values": {"band_gap_eV": 1.4, "gap_type": "direct", "valence_top_at": "Γ", "conduction_bottom_at": "Γ", "least_direct_gap_eV": 1.4, "band_gap_with_spin_orbit_eV": 1.39, "least_direct_gap_with_spin_orbit_eV": 1.39}, "ground_state": {"method": "r²SCAN", "program": "dft", "energy_above_hull_meV_per_atom": 4, "band_gap_eV": 1.01, "band_gap_with_spin_orbit_eV": 1.01, "magnetic_order": "none"}, "run_times": {"this_property": ["HSE06 single point with band energies (8 atoms, 75 k-points, bands at 3 k-points): 52 s on 16 vCPUs (AMD EPYC).", "HSE06 single point (8 atoms, 16 k-points): 8 s on 16 vCPUs (AMD EPYC).", "HSE06+SOC single point (8 atoms, 16 k-points): 35 s on 16 vCPUs (AMD EPYC).", "Together these used 25 vCPU-minutes."]}}